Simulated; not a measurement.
{"formula": "Zr2As2SeS", "space_group": "Imm2", "property": "electric field gradients and quadrupole couplings", "method": {"name": "r²SCAN", "program": "dft", "known_error": "In our tests on 74 crystals, 83 quadrupole couplings of various elements lay typically 10% from the measured ones, and within 25% four times in five, though small ones can be far off."}, "notes": ["The gradients are for atoms at rest. Vzz is the tensor's principal value of largest size. A coupling is the size of eQVzz/h, for the isotope's tabulated quadrupole moment Q (Stone, IAEA, INDC(NDS)-0833, 2021). A site's number counts its element's sites in the structure's order.", "At Zr1, Zr2, Se and S, a coarser mesh of k-points may change the gradient by up to a quarter, or by 0.04 × 10²¹ V/m² where it is small."], "caution": "Some of these results are doubtful; see the notes after them.", "values": {"sites": {"Zr1": {"Vzz_1e21_V_per_m2": 3.86, "asymmetry": 0.81, "isotope": "91Zr", "quadrupole_coupling_size_MHz": 16.4, "highest_NQR_line_MHz": 4.48}, "Zr2": {"Vzz_1e21_V_per_m2": -2.19, "asymmetry": 0.3, "isotope": "91Zr", "quadrupole_coupling_size_MHz": 9.33, "highest_NQR_line_MHz": 2.75}, "As": {"Vzz_1e21_V_per_m2": 20.4, "asymmetry": 0.39, "Vzz_axis": "along b (towards a neighbouring As)", "isotope": "75As", "quadrupole_coupling_size_MHz": 153, "highest_NQR_line_MHz": 78.6}, "Se": {"Vzz_1e21_V_per_m2": 1.55, "asymmetry": 0.55}, "S": {"Vzz_1e21_V_per_m2": -1.43, "asymmetry": 0.06, "isotope": "33S", "quadrupole_coupling_size_MHz": 2.4, "highest_NQR_line_MHz": 1.2}}}, "structure": {"cell": {"a": 3.665, "b": 5.178, "c": 12.664}, "sites": [["Zr", "2a", 0, 0, 0], ["Zr", "2a", 0, 0, 0.2705], ["As", "4d", 0, 0.2371, 0.6337], ["Se", "2b", 0, 0.5, 0.3436], ["S", "2b", 0, 0.5, 0.9204]], "relaxed_in": "r²SCAN", "starting_structure": "a calculated one from the Open Quantum Materials Database"}, "ground_state": {"method": "r²SCAN", "program": "dft", "energy_above_hull_meV_per_atom": 12, "magnetic_order": "none"}, "notes_on_the_results": {"notes": ["By Löwdin's projections, As's p orbital along the axis of Vzz holds 0.97 electrons, and the two across it 1.31 each on average. These counts move charge from anions to cations, so they compare only between sites with like neighbours, and to about 0.03 electron. In our tests such counts followed large changes of a gradient, but not always those of about 10%.", "Where the asymmetry is near 1, Vzz's sign and axis say little."]}, "run_times": {"this_property": ["r²SCAN single point with electric field gradients (6 atoms, 3,888 k-points): 34 s on 16 vCPUs (AMD EPYC).", "r²SCAN single point with electric field gradients (6 atoms, 1,600 k-points): 53 s on 4 vCPUs (AMD EPYC).", "r²SCAN single point (6 atoms, 800 k-points): 42 s on 4 vCPUs (AMD EPYC).", "Together these used 15 vCPU-minutes."]}}